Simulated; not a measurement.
{"formula": "Na9Sn4", "space_group": "P6_3/mmc", "property": "Mössbauer parameters", "of": {"nucleus": "119Sn"}, "method": {"name": "r²SCAN", "program": "dft", "known_error": "In our tests its isomer shifts missed 27 measured ones by 0.12 mm/s on average, and its splittings were typically a quarter off, and too large for tin(II)."}, "notes": ["The parameters are for atoms at rest. Velocities are for the γ ray of 23.87 keV. The splitting has the sign of eQVzz, for the excited level's tabulated quadrupole moment Q of −132 mb (Stone, IAEA, INDC(NDS)-0833, 2021). A site's number counts its element's sites in the structure's order.", "The isomer shift is against CaSnO₃ or SnO₂, from the density at the nucleus by a straight line that is fitted to the measured shifts of 27 sites. How well it ranks similar crystals hasn't been tested.", "Spin–orbit coupling is left out, which can move the gradients at and beside Sn. In our tests it moved some heavy elements' by next to nothing, and Bi's in Bi₂Se₃ by over half."], "structure": {"cell": {"a": 5.392, "c": 28.832}, "sites": [["Na", "2c", "1/3", "2/3", 0.25], ["Na", "4e", 0, 0, 0.1799], ["Na", "4f", "1/3", "2/3", 0.0179], ["Na", "4f", "1/3", "2/3", 0.1337], ["Na", "4f", "1/3", "2/3", 0.5927], ["Sn", "4e", 0, 0, 0.0513], ["Sn", "4f", "1/3", "2/3", 0.7013]], "relaxed_in": "r²SCAN", "starting_structure": "a calculated one from the Materials Project"}, "values": {"sites": {"Sn1": {"isomer_shift_mm_per_s": 2.16, "quadrupole_splitting_mm_per_s": -0.36, "Vzz_1e21_V_per_m2": 4.38, "asymmetry": 0, "Vzz_axis": "along c (towards a neighbouring Sn)"}, "Sn2": {"isomer_shift_mm_per_s": 2.11, "quadrupole_splitting_mm_per_s": 0.1, "Vzz_1e21_V_per_m2": -1.18, "asymmetry": 0, "Vzz_axis": "along c (along its bonds to Na and Sn)"}}, "mean_isomer_shift_mm_per_s": 2.14}, "ground_state": {"method": "r²SCAN", "program": "dft", "energy_above_hull_meV_per_atom": 0, "magnetic_order": "none"}, "notes_on_the_results": {"notes": ["By Löwdin's projections, Sn1's valence shell holds 1.65 s and 3.51 p electrons, of which the p orbital along the axis of Vzz holds 1.01 electrons, and the two across it 1.25 each on average; Sn2's valence shell holds 1.61 s and 3.50 p electrons, of which the p orbital along the axis of Vzz holds 1.04 electrons, and the two across it 1.23 each on average. These counts move charge from anions to cations, so they compare only between sites with like neighbours, and to about 0.03 electron. In our tests such counts followed large changes of a gradient, but not always those of about 10%. In a few test crystals an s electron was worth about +3.6 mm/s of shift, and a p electron −0.4."]}, "run_times": {"this_property": ["r²SCAN single point with electric field gradients, 2 runs (26 atoms): 13 s (128 k-points) and 18 s (200 k-points) on 16 vCPUs (AMD EPYC).", "r²SCAN single point (26 atoms, 162 k-points): 24 s on 16 vCPUs (AMD EPYC).", "Together these used 15 vCPU-minutes."]}}